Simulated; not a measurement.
{"subject": "Diffusion of one F adatom on bare anatase TiO₂(101)", "series": ["Adatoms on bare anatase TiO₂(101), in which the adatom changes", "F adatoms on bare faces of compounds and semiconductors, in which the substrate changes"], "substrate": "The cell has Ti₄₈O₉₆ and one adatom, in 11.33 × 10.25 Å at 90°, and is 28.3 Å high. The slab was cut from the bulk crystal, with 4 corrugated layers, of which the lowest is held. Its back is bare. Its lattice constants are r²SCAN+rVV10's. The clean slab was relaxed in each semilocal method, also from one random shake, which found nothing lower by over 0.02 eV.", "method": {"r²SCAN+rVV10": "Plane-wave PAW in the DFT code, with a cutoff of 570 eV (the middle of a smooth one), 2 × 2 k-points shifted off Γ, Gaussian smearing of 0.01 eV extrapolated to zero, and a dipole correction. Spin is collinear, with a free moment. Each site and saddle is converged to 0.03 eV/Å on DFT's own forces, and each saddle's DFT curvature along its path is negative or nearly zero, unless a doubt says otherwise. Forces had an SCF tolerance of 1e-6 eV an atom, which is looser than the default. Each energy had the default, and the program's search for lower electronic states.", "rev-vdW-DF2": "Converged in the same way in the same cell, with a cutoff of 510 eV. Its points began at r²SCAN+rVV10's, and it had no search of its own for other sites or paths.", "PBEsol": "Converged in the same way in the same cell, with a cutoff of 510 eV. Its points began at r²SCAN+rVV10's, and it had no search of its own for other sites or paths.", "HSE06+D3(BJ)": "Single points on r²SCAN+rVV10's structures, at 510 eV, with the search for lower electronic states. D3 has its published weights, under which its coefficients can jump along a path, so the barriers are HSE06's without it. Only each route's highest saddle was repeated.", "search": "The learned potential PET-MAD-S v1.6.0, corrected to this case's 333 r²SCAN+rVV10 points, proposed the structures. From 14 unlike places it found 3 sites and traced 4 paths between sites. Exchange with the surface's atoms isn't covered. Every energy here is DFT's, but which sites a saddle joins, and the stability of each point in other directions, rest on that corrected potential. Further rounds let routes stop at minima beneath the surface that lie above the lowest site, but DFT converged no lower route, so the sites and routes are the earlier rounds'.", "left_out": "The energies have no zero-point or thermal part, and no spin–orbit coupling. The cell is neutral, and the surface has no defects but those named."}, "known_errors": ["Against 87 measured barriers on flat faces, mostly of metals, r²SCAN+rVV10's median error is 26% (0.08 eV), more often too high than too low, which misses our mark of 20%. Between cases that share an adatom or a substrate and differ by over 0.1 eV, it has the right order in 169 of 186 pairs, with a mean error of 47% of the mean difference. The measurements have errors too, and those of different laboratories sometimes differ severalfold. Only 9 of them aren't on metals (Ge(001), Si(001), TiO2(110), graphene), and there the median error is 31% (0.09 eV), or 26% in PBEsol.", "Against 26 measured adsorption energies of metal atoms, nearly all on metals, r²SCAN+rVV10's median error is 26% (0.53 eV; always guessing the measured median gives 15%), and it binds too strongly in 21. That misses our mark of 10%.", "A harder search from other starts, begun on another potential, was made for 19 random cases of this sort (4 slower ones, on the less symmetric faces above all, had not ended, and may do worse). It changed 1 of 18 barriers by over 0.03 eV (+0.12 eV), and 3 more had a value in only one of the searches. Rearranged structures are only met by chance, and it met one over 0.1 eV below the usual search's lowest in 4 of those cases. In one its lowest site was 0.1 eV (3%) lower.", "Thicker or wider slabs of this sort weren't tried with an adatom."], "meanings": "An adsorption energy is from the clean slab and the free atom, and is negative where the atom binds. A barrier for hopping is the highest saddle on the lowest route that was found from the adatom's lowest site to a copy of it, less that site's energy. A structure counts as rearranged, and not as a site, if an atom of the slab has left its place, or if the adatom lies over 2 Å below where it would touch the slab from above (by covalent radii).", "doubts": ["Some of these results are doubtful; see the notes after them."], "energies_eV": {"adsorption energy": {"r²SCAN+rVV10": -1.932, "rev-vdW-DF2": -2.247, "PBEsol": -2.274, "HSE06+D3(BJ)": -1.542}}, "not_found": ["r²SCAN+rVV10 has no barrier for hopping in the easiest direction, as it didn't converge on a saddle at the top of the path.", "The barrier for hopping in any other direction isn't given in r²SCAN+rVV10, rev-vdW-DF2, PBEsol and HSE06, as r²SCAN+rVV10's lowest route runs below the site from which it starts, by 1.43 eV on the corrected potential (though DFT converged no well as deep), so the atom may be trapped on the way. That route's top lies 1.44, 1.54, 1.52 and 1.31 eV above the site."], "agreement_between_methods": ["The adsorption energy spans 0.732 eV among these 4 methods, or 37% of their mean size.", "They agree on the sign of each energy that more than one of them gives."], "sites_and_saddles_in_r²SCAN+rVV10": {"lowest site": {"nearest_neighbours_A": "1 Ti at 1.78", "height_over_the_clean_slab's_outermost_atom_A": 1.06, "most_displaced_atom_of_the_slab": "Ti, by 0.41 Å", "adatom's_Bader_charge_e": -0.62, "adatom's_Hirshfeld_moment_muB": 0.01, "cell's_moment_muB": 1.0, "highest_filled_and_lowest_empty_level_at_the_sampled_k_points_from_the_vacuum_eV": {"r²SCAN+rVV10": [-8.12, -7.43], "HSE06+D3(BJ)": [-8.84, -7.04]}, "atoms_around_the_adatom_A": "F 0.00 0.00 0.00; Ti 0.00 0.90 -1.53; O 1.92 0.41 -1.82; O -1.92 0.41 -1.82; O 0.00 2.59 -0.97; O 0.00 -1.15 -2.55; O 1.85 -2.56 -1.12; O -1.85 -2.56 -1.12; Ti -1.99 -1.41 -2.54; Ti 1.99 -1.41 -2.54; O 0.00 1.88 -3.34"}, "saddle of the hop in another direction, whose barrier isn't given": {"energy_over_the_lowest_site_eV": 1.44, "nearest_neighbours_A": "1 O at 2.00, 1 O at 2.91, 1 O at 3.00, 1 Ti at 3.07, 1 O at 3.29, 1 Ti at 3.39", "height_over_the_clean_slab's_outermost_atom_A": 1.43, "most_displaced_atom_of_the_slab": "O, by 0.11 Å", "adatom's_Bader_charge_e": -0.26, "adatom's_Hirshfeld_moment_muB": 0.71, "cell's_moment_muB": 1.0, "highest_filled_and_lowest_empty_level_at_the_sampled_k_points_from_the_vacuum_eV": {"r²SCAN+rVV10": [-8.16, -6.03], "HSE06+D3(BJ)": [-8.83, -5.35]}, "adatom's_rough_share_of_the_motion_along_the_path": 0.94, "atoms_around_the_adatom_A": "F 0.00 0.00 0.00; O -1.40 0.07 -1.43; O 2.54 0.05 -1.43; O 0.59 -2.05 -2.10; Ti -1.29 -1.56 -2.30; O 0.59 1.60 -2.82; Ti -1.29 1.26 -2.87; Ti 2.48 -1.55 -2.30; O -1.30 3.07 -2.10; Ti 2.49 1.22 -2.83; O -1.28 -0.61 -3.80"}}, "clean_surface": {"band_edges_on_a_Γ_centred_2x2_mesh_from_the_vacuum_eV": {"r²SCAN+rVV10": [-7.74, -4.99], "HSE06+D3(BJ)": [-8.47, -4.58]}, "the_same_at_the_k_points_of_the_adatom's_runs,_which_can_miss_the_edges": {"r²SCAN+rVV10": [-7.77, -4.86], "HSE06+D3(BJ)": [-8.5, -4.44]}}, "free_atom": {"moment_muB": {"r²SCAN+rVV10": 1.0, "rev-vdW-DF2": 1.0, "PBEsol": 1.0, "HSE06+D3(BJ)": 1.0}}, "notes_on_the_results": {"doubts": ["The search in r²SCAN+rVV10 ended with a site or path that DFT hadn't converged and that might change a barrier.", "In r²SCAN+rVV10 the routes are those of an earlier round of the search. The last round's corrected potential lost one of them, or put its site or top at a point that DFT hadn't converged, within 0.1 eV."]}, "run_times": ["r²SCAN+rVV10 relaxation of a clean slab (144 atoms): 575 s on 16 vCPUs (Intel Xeon).", "search for sites and paths on the learned potential PET-MAD-S v1.6.0 (145 atoms): 385 s on 16 vCPUs (AMD EPYC).", "r²SCAN+rVV10 single points that steer the search in the DFT code, 11 runs (145 atoms): 237 to 415 s each on 16 vCPUs (AMD EPYC, AMD EPYC 9755, Intel Xeon, Intel Xeon 6975P-C).", "search for sites and paths on the learned potential PET-MAD-S v1.6.0, corrected to the DFT points so far, 15 runs (145 atoms): 1,486 to 21,093 s each on 16 vCPUs (AMD EPYC, Intel Xeon).", "r²SCAN+rVV10 points that settle a minimum, and its search for lower states, in the DFT code, 2 runs (145 atoms): 1,655 to 3,313 s each on 16 vCPUs (AMD EPYC, Intel Xeon).", "r²SCAN+rVV10 points that settle a saddle, and its search for lower states, in the DFT code, 7 runs (145 atoms): 335 to 3,595 s each on 16 vCPUs (AMD EPYC, Intel Xeon).", "r²SCAN+rVV10 points that settle a minimum, and its search for lower states, in the DFT code, 11 runs (145 atoms): 79 to 210 s each on one H100.", "r²SCAN+rVV10 points that settle a saddle, and its search for lower states, in the DFT code, 18 runs (145 atoms): 69 to 371 s each on one H100.", "r²SCAN+rVV10 single points that steer the search in the DFT code, 7 runs (145 atoms): 12 to 22 s each on one H100.", "r²SCAN+rVV10 single point of a clean slab, with the search for lower states, in the DFT code (144 atoms): 631 s on 16 vCPUs (Intel Xeon).", "r²SCAN+rVV10 states of a free atom in the DFT code (1 atoms): 36 s on 8 vCPUs (AMD EPYC).", "r²SCAN+rVV10 single point of a clean slab, for its band edges, in the DFT code (144 atoms): 10 s on one H200.", "r²SCAN+rVV10 single points for the adatom's vibrations in the DFT code, 2 runs (145 atoms): 31 to 36 s each on one H100.", "rev-vdW-DF2 relaxation of a clean slab, 2 runs (144 atoms): 95 to 493 s each on 16 vCPUs (AMD EPYC 9755, Intel Xeon).", "rev-vdW-DF2 single point of a clean slab, with the search for lower states, in the DFT code (144 atoms): 409 s on 16 vCPUs (Intel Xeon).", "rev-vdW-DF2 states of a free atom in the DFT code (1 atoms): 24 s on 8 vCPUs (AMD EPYC).", "rev-vdW-DF2 points that settle a minimum, and its search for lower states, in the DFT code (145 atoms): 173 s on one H100.", "rev-vdW-DF2 points that settle a saddle, and its search for lower states, in the DFT code (145 atoms): 99 s on one H100.", "PBEsol relaxation of a clean slab, 2 runs (144 atoms): 51 to 389 s each on 16 vCPUs (AMD EPYC 9755).", "PBEsol single point of a clean slab, with the search for lower states, in the DFT code (144 atoms): 182 s on 16 vCPUs (Intel Xeon 6975P-C).", "PBEsol states of a free atom in the DFT code (1 atoms): 11 s on 8 vCPUs (AMD EPYC).", "PBEsol points that settle a minimum, and its search for lower states, in the DFT code (145 atoms): 163 s on one H100.", "PBEsol points that settle a saddle, and its search for lower states, in the DFT code (145 atoms): 76 s on one H100.", "HSE06+D3(BJ) single point of a clean slab, with the search for lower states, in the DFT code (144 atoms): 79 s on one H100.", "HSE06+D3(BJ) states of a free atom in the DFT code (1 atoms): 23 s on 8 vCPUs (AMD EPYC).", "HSE06+D3(BJ) single point of a clean slab, for its band edges, in the DFT code (144 atoms): 15 s on one H100.", "HSE06+D3(BJ) single points, with the search for lower states, in the DFT code (145 atoms): 126 s on one H100."]}